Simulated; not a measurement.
{"formula": "C10H4Br2O3", "space_group": "P2_1/c", "property": "orbital make-up of the electronic states", "method": {"name": "r²SCAN+rVV10, with Löwdin's projections of the states", "program": "our DFT code", "known_error": "In our tests on 61 crystals, our DFT code and VASP agreed within 0.05 eV on a centre and 1 point on a share nine times in ten, but another choice of orbitals often changes a share by 10 to 60% of itself, and typically moves a centre by 0.1 eV, or by 0.3 for an early metal's d and 0.7 for a metal's p."}, "notes": ["Our DFT code projects the states on free atoms' orbitals, made orthogonal by Löwdin's method, and our own script averages over energy, so counts and shares are approximate.", "A shell's centre is the mean energy of the middle 80% of its filled states, over all its element's atoms, and its marks are the means around their 10% and 90% points. Its count includes its share of the bonds, so a formally empty shell has one too.", "What a shell has below the lowest energy that is counted, as in the 2s bands of N, O and F, is left out, so its count can be short.", "Energies are from the valence-band top, and states are counted down to −12 eV. A shell may have gaps between its marks, so its centre is a mean and needn't be a level. Weight in a distant band can pull a mark far out, and the centre too.", "The shares of the highest filled and the lowest empty state are means over any states that are degenerate with them. Those within 0.3 eV can differ, since a flatter band nearby can outweigh that state.", "The rest of the states lies in shells that aren't named, such as most elements' outer s, or in no orbital, as between the atoms.", "These states are calculated without spin–orbit coupling, which would split Br 4p.", "The remaining notes are on the crystal's structure and ground state.", "In a crystal of molecules, the gap in r²SCAN+rVV10 was typically 35 to 45% narrower than by G₀W₀ in our tests."], "structure": {"cell": {"a": 11.768, "b": 3.795, "c": 20.672, "beta": 95.65}, "sites": [["C", "4e", 0.1379, 0.2512, 0.0768], ["C", "4e", 0.1721, 0.2585, 0.1425], ["C", "4e", 0.1745, 0.0693, 0.9648], ["C", "4e", 0.21, 0.0958, 0.0351], ["C", "4e", 0.2241, 0.708, 0.3595], ["C", "4e", 0.2534, 0.6299, 0.4288], ["C", "4e", 0.2767, 0.1213, 0.1686], ["C", "4e", 0.3152, 0.5417, 0.5606], ["C", "4e", 0.349, 0.526, 0.6271], ["C", "4e", 0.3542, 0.746, 0.4588], ["H", "4e", 0.0568, 0.1407, 0.5568], ["H", "4e", 0.1483, 0.5681, 0.337], ["H", "4e", 0.3, 0.1241, 0.2206], ["H", "4e", 0.4169, 0.6132, 0.9336], ["O", "4e", 0.0861, 0.2029, 0.9395], ["O", "4e", 0.2775, 0.587, 0.8287], ["O", "4e", 0.3884, 0.6998, 0.5217], ["Br", "4e", 0.0744, 0.0431, 0.6999], ["Br", "4e", 0.4916, 0.7104, 0.66]], "relaxed_in": "r²SCAN+rVV10", "starting_structure": "a measured one from the Crystallography Open Database"}, "values": {"filled_shells": {"C 2p": {"electrons_per_atom": 2.5, "centre_eV": -5.24, "lower_mark_eV": -9.7, "upper_mark_eV": -1.0}, "H 1s": {"electrons_per_atom": 0.7, "centre_eV": -6.05, "lower_mark_eV": -10.0, "upper_mark_eV": -2.2}, "O 2p": {"electrons_per_atom": 4.3, "centre_eV": -3.92, "lower_mark_eV": -7.6, "upper_mark_eV": -0.3}, "Br 4p": {"electrons_per_atom": 5.0, "centre_eV": -2.15, "lower_mark_eV": -5.4, "upper_mark_eV": -0.6}}, "shares_within_0.3_eV_of_the_valence_band_top_percent": {"O 2p": 45, "C 2p": 33, "Br 4p": 17, "H 1s": 3, "the rest": 2}, "shares_within_0.3_eV_of_the_conduction_band_bottom_percent": {"C 2p": 75, "O 2p": 21, "Br 4p": 1, "the rest": 4}, "shares_of_the_highest_filled_state_percent": {"O 2p": 63, "C 2p": 20, "Br 4p": 10, "H 1s": 5, "the rest": 3}, "shares_of_the_lowest_empty_state_percent": {"C 2p": 76, "O 2p": 19, "Br 4p": 1, "the rest": 3}}, "ground_state": {"method": "r²SCAN+rVV10", "program": "our DFT code", "energy_above_hull_meV_per_atom": 310, "magnetic_order": "none"}, "run_times": {"this_property": ["Our DFT code, r²SCAN+rVV10 single point with density of states (76 atoms, 63 k-points, 225-point k-mesh for the density of states): 6.8 min on 16 vCPUs (Intel Xeon)."]}}